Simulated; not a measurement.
{"formula": "Cs3Y2PuSe6", "space_group": "C2/m", "property": "refractive index and optical absorption", "method": {"name": "r²SCAN+rVV10 by independent particles, moved to HSE06's gap, without excitons, local fields, phonons or spin–orbit coupling", "program": "dft", "known_error": "We have no test on magnets, and in our tests on 54 other crystals with direct gaps over 1.2 eV, it missed the refractive index measured below the gap by 3% on average."}, "notes": ["Spin–orbit coupling, which is left out, splits a partly filled f shell, and may change the gap and this spectrum markedly.", "The onsets share the error of HSE06's gap. We have no test on such magnets, and in our tests on four magnetic dioxides of actinides HSE06 missed the measured gap by 0.3 eV on average.", "Coordinates of k are in the reciprocal axes of the conventional cell.", "The remaining notes are on the crystal's structure and ground state.", "A partly filled 5f shell has several states in r²SCAN, and a calculation can end in one that is up to 0.1 eV per atom above the lowest, with another gap and another ranking of the magnetic orders.", "r²SCAN puts the filled 5f levels of plutonium too high and the empty ones too low, so the real gap may be much wider than r²SCAN's.", "With spin–orbit coupling a gap in r²SCAN+rVV10 is usually too narrow, so it needn't be nearer the real one than the gap without.", "r²SCAN+rVV10 can choose the wrong magnetic order, or give one to a crystal that really has none."], "caution": "Some of these results are doubtful; see the notes after them.", "structure": {"cell": {"a": 7.355, "b": 12.8, "c": 8.66, "beta": 106.53}, "sites": [["Cs", "2a", 0, 0, 0], ["Cs", "4g", 0, 0.3341, 0], ["Y", "4h", 0, 0.1667, 0.5], ["Pu", "2d", 0, 0.5, 0.5], ["Se", "4i", 0.2239, 0, 0.6872], ["Se", "8j", 0.2313, 0.3304, 0.6874]], "relaxed_in": "r²SCAN+rVV10", "starting_structure": "a calculated one from the Alexandria database"}, "values": {"refractive_index_at_long_wavelengths": 2.15, "electronic_permittivity": 4.62, "refractive_index_at_589_nm": 2.23, "refractive_index_at_589_nm_by_polarisation": {"nearly perpendicular to the ab plane": 2.16, "at 5° from a": 2.27, "along b": 2.28}, "birefringence_at_long_wavelengths": 0.088, "birefringence_at_589_nm": 0.115, "abbe_number": null, "onset_of_direct_absorption_at_1_per_μm_eV": 2.85, "onset_above_band_gap_eV": 0.68, "onset_of_direct_absorption_at_10_per_μm_eV": 4.12, "direct_absorption_at_589_nm_per_μm": 0, "efficiency_of_an_ideal_solar_cell_0.5_μm_thick_by_direct_absorption_percent": 3.3}, "ground_state": {"method": "r²SCAN+rVV10", "program": "dft", "energy_above_hull_meV_per_atom": 2, "magnetic_order": "ferromagnetic", "kind_of_order_is_decided_in_this_method": false}, "notes_on_the_results": {"notes": ["Every transition is moved up by 1.75 eV, which makes the least direct gap 2.75 eV, as in HSE06. The band gap in HSE06 is 2.17 eV, and without phonons nothing is absorbed between the two.", "The transition across r²SCAN+rVV10's least direct gap, at the zone-boundary point k = (0, 1, 0.5), is forbidden or nearly so: its Kane energy 2|p|²/m is under 0.01 eV. The first transition at that point whose mean Kane energy is 1 eV or more lies 1.64 eV higher.", "Some polarisation reaches 1 per μm at 2.82 eV, and at 3.31 eV all of them do, a spread of 0.49 eV. The first polarisation lies along b and the last at 11° from c, 90° apart. In between, the strongest absorption falls back to 0.29 per μm, at 3.02 eV.", "Up to 10 eV, the mean ε₂, smoothed by 0.1 eV, has peaks of 5.2 at 5.5 eV and 7.4 at 7.9 eV.", "The mean index rises by 0.0727 from 656 to 486 nm, for an Abbe number of 17.0, which doesn't count, since the crystal absorbs at or near those wavelengths.", "Sunlight (AM1.5G) offers 11.2 mA/cm² above the band gap of 2.17 eV, of which a film 500 nm thick on a mirror, with no reflection at its front, absorbs 2.0 by direct transitions. With only the radiative loss of a perfect absorber with that gap, a film's efficiency would be 3.3%. With so indirect a gap a real film also absorbs with a phonon's help, as silicon does, and could be far more efficient. That is as uncertain as the absorption near the edge.", "The shift exceeds the gap that it corrects, so the strength of the absorption near the edge is uncertain. Where that absorption is strong, the index is uncertain too, even at long wavelengths. In a magnet one shift for all transitions is crude, and those within an ion's own shell, which colour many such crystals, are missing. With Pu, spin–orbit coupling could lower the edge by anything from almost nothing to about 1.2 eV, and no value from this spectrum is corrected for that. If p, d or f levels of Pu form a band edge, spin–orbit coupling mixes them, which can brighten a weak or forbidden transition, though not one that parity forbids, and can shrink the spread between polarisations. r²SCAN+rVV10 misplaces the f levels of Pu, so the transitions from or to them are unreliable.", "The remaining notes are on the crystal's structure and ground state.", "The ground state's moments on plutonium are the spins alone, without the orbital moments that spin–orbit coupling brings. The real moments on plutonium, and their order, may be quite different, or they may vanish.", "The magnetic order is undecided, since the lowest states are too close to rank with confidence."]}, "run_times": {"this_property": ["HSE06 single point with band energies, 2 runs (12 atoms, 3×3×3 k-mesh, bands at 6 k-points, spin-polarised): 8.4 to 48 min each on 16 vCPUs (Intel Xeon).", "PBEsol+U single point, 2 runs (12 atoms, 8 k-points, spin-polarised): 30 to 53 s each on 4 vCPUs (Intel Xeon).", "PBEsol+U search for the lowest filling of the orbitals (12 atoms, 8 k-points, spin-polarised, light settings): 7.3 min on 4 vCPUs (Intel Xeon).", "r²SCAN+rVV10 single point with independent-particle optics, 2 runs (12 atoms, 96 k-points, spin-polarised): 93 s (1 k-point for the optics, 42 empty bands) and 28 min (90 empty bands, k·p interpolation between the k-points) on 16 vCPUs (Intel Xeon).", "Together these used 24 vCPU-hours."]}}